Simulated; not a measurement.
{"step": "Si2H6* → 2 SiH3*", "covered_by": "F*, 12 in the cell, or 11.8 a nm²", "face": "Ru(0001)", "about": "Part of a network of reactions for the thermal atomic layer deposition of Ru on itself. The slab was cut from the crystal at rev-vdW-DF2's lattice (a = 2.711, c = 4.276 Å), and is 6.4 Å thick, with its lowest 50% of atoms held. In rev-vdW-DF2's tests of this slab with Cl, CO and an adatom, a finer k-mesh than the energies' moved an energy of adsorption by up to 0.01 eV (0.5%), a wider cell (where the site was the same) by 0.01 eV (0.6%), and more held layers by 0.07 eV (3.3%), where the percentages are of those energies' mean size.", "method": "Plane-wave PAW DFT in our DFT code. rev-vdW-DF2 made the structures and vibrations, from starts that learned potentials proposed, and r²SCAN+rVV10, optB88-vdW and RPBE are single points on those structures. optB88-vdW is close kin to rev-vdW-DF2, so their agreement shows little. RPBE has no dispersion, so it binds large fragments too weakly, to the slab and to each other. A star marks what is adsorbed. Energies are electronic, with no zero-point energy unless they say so. PET-MAD ran with D3 dispersion. The slab is Ru64, with its lowest 32 atoms held, in a cell of 1.02 nm² by 25 Å, with a dipole correction. Its k-mesh is 2×2 shifted for structures and 3×3 shifted for energies, which are extrapolated from a Gaussian smearing of 0.2 eV. Each energy had a search for lower electronic states. rev-vdW-DF2's also tested for a magnet, and the other methods have spin only where it found one. In a bond or a structure the slab's atoms are marked (s) and the layer's (l), and z is from the slab's highest atom under the layer alone. Atoms count as bonded within 1.22 times the sum of their covalent radii plus 0.1 Å, and hollows of different stacking aren't told apart. Wavenumbers are with the slab held still, so by the reduced mass the stretch of a bond to one of its atoms is too low, by up to about half where that atom is much the lighter. The layer is held still too, so the stretch of a heavy atom's bond to one of its light atoms can be several times too low. The layer's copies are spectators, and whatever the equation names is added to them. Every structure has that same count, which stay whole on the slab but are arranged anew, and its energy is taken against the layer alone, as its own search arranged it, which needn't be the lowest way. What is added can squeeze the spectators into the rest of a small cell, which can cost more than on a wide face at this coverage. Only a metal atom that is added, bare or in a complex, may bond to spectators, and not if one of its ligands is their like. Any other bond to one counts as another species, and so as another step. Whether such a layer would form, or last at a process's temperature, isn't tested here. Each reactant and product is at its lowest found, in a cell of its own with the whole layer. But Si2H6* was sought by landing the free molecule, so a lower form may lie behind a barrier. A path may pass through such a form, and the values still count from the given one.", "the_layer_alone_in_rev-vdW-DF2": {"copies_by_their_bonds": {"F to 3 Ru": 8, "F to 1 Ru": 4}}, "search": "The learned potential PET-MAD began 36 scans and 80 guesses with the bonds half made, and refined the lowest.", "known_errors": ["Against 15 barriers of small molecules on Ru, Rh, Ir and NiAl, derived from measurements (three are those of functionals that match molecular beams, one of them RPBE), the mean absolute error was 0.41 eV (46% of the mean size) in rev-vdW-DF2, 0.50 (55%) in r²SCAN+rVV10, 0.35 (39%) in optB88-vdW and 0.16 (18%) in RPBE. On average rev-vdW-DF2 put the 7 from the gas 0.56 eV (77%) too low, the 5 splittings on the surface 0.29 eV (31%) too low and the 3 recombinations 0.28 eV (22%) too high. In rev-vdW-DF2, 29 differences between them of over 0.2 eV (0.87 on average) were 58% off, and 86% had the right sign. So rev-vdW-DF2 missed our pass mark (0.2 eV and 25%, with differences under 50% off and 85% right in sign). RPBE met it. Trends between faces are barely tested. No measured case had a halogen, a precursor or a large ligand, or was on Mo or a silicide.", "That check is of clean faces. Among spectators only two values were checked, water's binding among O on Ru and CO's barrier to burning among O on Rh (with 0.44 of a layer, against the measured 0.5), and the mean absolute error was 0.18 eV (20% of the mean size) in rev-vdW-DF2, 0.33 (37%) in r²SCAN+rVV10, 0.18 (21%) in optB88-vdW and 0.27 (30%) in RPBE. These are too few for a pass.", "A lower arrangement may exist. A fragment that is no step's reactant has seldom had such a start.", "Of 161 random states and tops on covered faces, a search twice as long from another seed found one lower by over 0.1 eV for 29 (18%), by 1.12 eV at most, and only a higher one for 25. It found one for 1 of the 2 that had none.", "In 14 random cases with no spin in the narrower cells, VASP's r²SCAN+rVV10 gave the saddles' heights over their two ends within 0.008 eV of this program's on average (1.0% of their mean size), and 0.04 eV at worst."], "outcome": "Its barrier is unknown, which doesn't show that the step is slow. The search with the potential found no path from these reactants to these products. That may mean that the layer leaves it no room or reacts with it, or only that the search failed.", "reaction_energy_eV": {"covered": {"rev-vdW-DF2": -0.59, "r²SCAN+rVV10": -0.75, "optB88-vdW": -0.46, "RPBE": -0.29, "range": "0.46 eV, 88% of their mean size (0.29 eV without RPBE)", "signs": "agree"}}, "doubts": ["Some of these results are doubtful; see the notes after them."], "notes_on_the_results": {"doubts": ["On PET-MAD 7 of 56 starts of Si2H6* broke up, so it may split where it reaches the slab, as most of those starts put it in a ready hole in the layer. Its state is only the lowest that stayed whole.", "In rev-vdW-DF2 2 of 4 starts of SiH3* didn't stay as they were. The lowest of those bonded to a spectator, or changed or pushed off one, 1.42 eV below the given state, which may be short-lived."]}, "run_times": ["a search for a fragment's layers with the learned potential PET-MAD (88 atoms): 1,569 s on 16 vCPUs (AMD EPYC).", "anneals by molecular dynamics, and relaxations with a learned potential, and not DFT (76 atoms): 120 s on one shared H100.", "relaxations with a learned potential, and not DFT (76 atoms): 2 s on one shared H100.", "rev-vdW-DF2 relaxation of a slab in our DFT code, 4 runs (76 atoms): 44 to 110 s each on 16 vCPUs (AMD EPYC).", "rev-vdW-DF2 single point on a slab in our DFT code, with a search for lower electronic states (76 atoms): 321 s on 16 vCPUs (AMD EPYC).", "a search for a fragment's poses with the learned potential PET-MAD (72 atoms): 152 s on 16 vCPUs (AMD EPYC).", "a search for a fragment's poses among spectators with the learned potential PET-MAD (84 atoms): 467 s on 16 vCPUs (Intel Xeon).", "a search for a step's saddles with the learned potential PET-MAD (84 atoms): 2,264 s on 16 vCPUs (Intel Xeon)."]}